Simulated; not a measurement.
{"formula": "La2Au9Zn3", "space_group": "C222", "property": "electric field gradients and quadrupole couplings", "method": {"name": "r²SCAN", "program": "dft", "known_error": "These runs use's own PAW data, which differ from the ground state's."}, "notes": ["The gradients are for atoms at rest. Vzz is the tensor's principal value of largest size. A coupling is the size of eQVzz/h, for the isotope's tabulated quadrupole moment Q (Stone, IAEA, INDC(NDS)-0833, 2021). A site's number counts its element's sites in the structure's order.", "Spin–orbit coupling is left out, which can move the gradients at and beside Au. In our tests it moved some heavy elements' by next to nothing, and Bi's in Bi₂Se₃ by over half."], "caution": "Some of these results are doubtful; see the notes after them.", "values": {"sites": {"La": {"Vzz_1e21_V_per_m2": -2.32, "asymmetry": 0.03, "isotope": "139La", "quadrupole_coupling_size_MHz": 11.5, "highest_NQR_line_MHz": 2.47}, "Au1": {"Vzz_1e21_V_per_m2": -2.85, "asymmetry": 0.89, "Vzz_axis": "along b", "isotope": "197Au", "quadrupole_coupling_size_MHz": 37.7, "highest_NQR_line_MHz": 21.2}, "Au2": {"Vzz_1e21_V_per_m2": 14.5, "asymmetry": 0.61, "Vzz_axis": "along c (towards a neighbouring La)", "isotope": "197Au", "quadrupole_coupling_size_MHz": 191, "highest_NQR_line_MHz": 102}, "Au3": {"Vzz_1e21_V_per_m2": 13.5, "asymmetry": 0.93, "Vzz_axis": "along c (towards a neighbouring La)", "isotope": "197Au", "quadrupole_coupling_size_MHz": 178, "highest_NQR_line_MHz": 101}, "Au4": {"Vzz_1e21_V_per_m2": 14.7, "asymmetry": 0.18, "Vzz_axis": "along b (towards a neighbouring La)", "isotope": "197Au", "quadrupole_coupling_size_MHz": 194, "highest_NQR_line_MHz": 97.5}, "Zn1": {"Vzz_1e21_V_per_m2": -3.35, "asymmetry": 0.33, "isotope": "67Zn", "quadrupole_coupling_size_MHz": 9.88, "highest_NQR_line_MHz": 2.9}, "Zn2": {"Vzz_1e21_V_per_m2": -1.14, "asymmetry": 0.81, "isotope": "67Zn", "quadrupole_coupling_size_MHz": 3.38, "highest_NQR_line_MHz": 0.921}, "Zn3": {"Vzz_1e21_V_per_m2": -1.04, "asymmetry": 0.62, "isotope": "67Zn", "quadrupole_coupling_size_MHz": 3.06, "highest_NQR_line_MHz": 0.862}}}, "structure": {"cell": {"a": 5.359, "b": 10.039, "c": 10.039}, "sites": [["La", "4k", 0.25, 0.25, 0.2439], ["Au", "2a", 0, 0, 0], ["Au", "4k", 0.25, 0.25, 0.5455], ["Au", "4k", 0.25, 0.25, 0.9394], ["Au", "8l", 0.2476, 0.4476, 0.7405], ["Zn", "2b", 0, 0.5, 0], ["Zn", "2c", 0.5, 0, 0.5], ["Zn", "2d", 0, 0, 0.5]], "relaxed_in": "r²SCAN", "starting_structure": "a guess, made by putting other elements into another crystal's structure, and relaxing or resizing it with learned potentials"}, "ground_state": {"method": "r²SCAN", "program": "dft", "energy_above_hull_meV_per_atom": 0, "magnetic_order": "none"}, "notes_on_the_results": {"notes": ["By Löwdin's projections in the DFT code, Au2's d orbitals hold 9.71 electrons, and dxy + dx²−y² − (dxz + dyz)/2 − dz² is +0.03, with z along the axis of Vzz; Au3's d orbitals hold 9.69 electrons, and dxy + dx²−y² − (dxz + dyz)/2 − dz² is +0.03, with z along the axis of Vzz; Au4's d orbitals hold 9.70 electrons, and dxy + dx²−y² − (dxz + dyz)/2 − dz² is +0.03, with z along the axis of Vzz. These counts move charge from anions to cations, so they compare only between sites with like neighbours, and to about 0.03 electron. A positive imbalance makes Vzz more positive, but uneven p orbitals, which aren't counted, often outweigh it.", "The gradient at Au1, Au2, Au3 and Au4 is less sure than the known error says. Those of linear gold(I) were 11 to 38% too small, and those of square-planar gold(III) up to 1.9 mm/s off, most of all where the measured one is near zero.", "At La, Zn1, Zn2 and Zn3, a coarser mesh of k-points may change the gradient by up to a quarter, or by 0.04 × 10²¹ V/m² where it is small.", "Where the asymmetry is near 1, Vzz's sign and axis say little."]}, "run_times": {"this_property": ["r²SCAN single point with electric field gradients (14 atoms, 800 k-points): 3.4 min on 4 vCPUs (Intel Xeon).", "r²SCAN single point with electric field gradients on a coarser k-mesh as a check (14 atoms, 320 k-points): 2.5 min on 4 vCPUs (Intel Xeon).", "r²SCAN single point (14 atoms, 320 k-points): 34 s on 16 vCPUs (AMD EPYC).", "Together these used 33 vCPU-minutes."]}}